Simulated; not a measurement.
{"formula": "Th3PaSe4", "space_group": "I4/mmm", "property": "plasma frequency and Fermi velocity", "method": {"name": "r²SCAN+rVV10", "program": "The DFT code and BoltzTraP2 26.3.1", "known_error": "In our tests on 28 metals, its plasma frequencies missed the measured ones by 13% in the median and were mostly too high, most of all in the magnets Fe and FeSn, at 1.7 and 2.6 times the measured."}, "notes": ["BoltzTraP2 interpolated the bands from 278 irreducible k-points. The sums over the Fermi surface are at 300 K, without spin–orbit coupling. The plasma frequency is Drude's, unscreened. All electrons are taken to have one mean free path λ, which isn't calculated. Correlations that make electrons heavier are left out.", "In reality an actinide's 5f bands are much changed by spin–orbit coupling and by correlation, which are left out, so these figures are only a rough guide wherever those bands reach the Fermi level.", "The remaining notes are on the crystal's structure and ground state.", "Few compounds of Pa have been made, so a missing competing phase is likelier than usual.", "DFT can miss strong correlation in the 5f bands of protactinium, so the real states at the Fermi level may be quite different."], "structure": {"cell": {"a": 5.875, "c": 11.747}, "sites": [["Th", "2a", 0, 0, 0], ["Th", "4d", 0, 0.5, 0.25], ["Pa", "2b", 0, 0, 0.5], ["Se", "4c", 0, 0.5, 0], ["Se", "4e", 0, 0, 0.2534]], "relaxed_in": "r²SCAN+rVV10", "starting_structure": "a calculated one from the Alexandria database"}, "values": {"plasma_frequency_eV": 3.52, "rms_fermi_velocity_1e5_m_per_s": 3.75, "resistivity_times_mean_free_path_1e-16_ohm_m2": 16.4, "lowest_plasma_frequency_eV": 3.36, "highest_plasma_frequency_eV": 3.82, "resistivity_times_mean_free_path_along_best_axis_1e-16_ohm_m2": 15.7, "resistivity_times_mean_free_path_along_worst_axis_1e-16_ohm_m2": 16.8}, "ground_state": {"method": "r²SCAN+rVV10", "program": "dft", "energy_above_hull_meV_per_atom": 45, "magnetic_order": "none"}, "notes_on_the_results": {"notes": ["The plasma frequency is 3.36 eV in the ab plane and 3.82 along c, with a root mean square of 3.52. On their own k-mesh, these sums have 0.85 states per eV and atom at the Fermi level.", "The resistivity times λ is 16.8 × 10⁻¹⁶ Ω m² in the ab plane and 15.7 along c, with a harmonic mean of 16.4."]}, "run_times": {"this_property": ["r²SCAN+rVV10 single point with band energies (8 atoms, 245 k-points, bands at 46 k-points): 10 s on 4 vCPUs (AMD EPYC).", "r²SCAN+rVV10 single point with band energies, 4 runs (8 atoms, 245 k-points): from 11 s (bands at 105 k-points) to 25 s (bands at 320 k-points) on 16 vCPUs (Intel Xeon), summing to 80 s.", "BoltzTraP2, band interpolation and Boltzmann transport, 3 runs (8 atoms, 10 bands): from 5 s (46 irreducible k-points) to 9 s (278 irreducible k-points) on 4 vCPUs (AMD EPYC), summing to 21 s.", "Together these used 23 vCPU-minutes."]}}